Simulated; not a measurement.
{"fragment": "Cu(hfac)(cod)", "formula": "CuC13H13O2F6", "covered_by": "CH3*, 7 in the cell, or 3.8 a nm²", "abbreviations": {"cod": "1,5-cyclooctadiene, C8H12", "hfac": "hexafluoroacetylacetonate, C5HO2F6"}, "face": "θ-CuAl₂(001)", "about": "Part of a network of reactions for the thermal atomic layer deposition of CuAl2 on itself. The slab was cut from the crystal at rev-vdW-DF2's lattice (a = 6.044, c = 4.870 Å), and is 7.1 Å thick, with its lowest 55% of atoms held and Al outermost. In rev-vdW-DF2 it had the lowest surface energy of 29 endings of 9 low-index faces that aren't polar, each in its smallest cell, at chemical potentials midway between those of the film's equilibria with its two neighbouring solids. In rev-vdW-DF2's tests of this slab with Cl, CO and an adatom, a finer k-mesh than the energies' moved an energy of adsorption by up to 0.07 eV (5.8%), a wider cell (where the site was the same) by 0.02 eV (1.8%), and more held layers by 0.10 eV (8.0%), where the percentages are of those energies' mean size. The film is taken to be this form of the crystal, though it may grow in another, or be amorphous.", "method": "Plane-wave PAW DFT in our DFT code. rev-vdW-DF2 made the structures and vibrations, from starts that learned potentials proposed, and r²SCAN+rVV10, optB88-vdW and RPBE are single points on those structures. optB88-vdW is close kin to rev-vdW-DF2, so their agreement shows little. RPBE has no dispersion, so it binds large fragments too weakly, to the slab and to each other. A star marks what is adsorbed. Energies are electronic, with no zero-point energy unless they say so. PET-MAD ran with D3 dispersion. The slab is Al80Cu30, with its lowest 60 atoms held, in a cell of 1.83 nm² by 27.5 Å, with a dipole correction. Its k-mesh is 2×2 shifted for structures and 3×3 for energies, which are extrapolated from a Gaussian smearing of 0.2 eV. Each energy had a search for lower electronic states. rev-vdW-DF2's also tested for a magnet, and the other methods have spin only where it found one. In a bond or a structure the slab's atoms are marked (s) and the layer's (l), and z is from the slab's highest atom under the layer alone. Atoms count as bonded within 1.22 times the sum of their covalent radii plus 0.1 Å, and hollows of different stacking aren't told apart. Wavenumbers are with the slab held still, so by the reduced mass the stretch of a bond to one of its atoms is too low, by up to about half where that atom is much the lighter. The layer is held still too, so the stretch of a heavy atom's bond to one of its light atoms can be several times too low. The layer's copies are spectators, and whatever the equation names is added to them. Every structure has that same count, which stay whole on the slab but are arranged anew, and its energy is taken against the layer alone, as its own search arranged it, which needn't be the lowest way. What is added can squeeze the spectators into the rest of a small cell, which can cost more than on a wide face at this coverage. Only a metal atom that is added, bare or in a complex, may bond to spectators, and not if one of its ligands is their like. Any other bond to one counts as another species, and so as another step. Whether such a layer would form, or last at a process's temperature, isn't tested here.", "the_layer_alone_in_rev-vdW-DF2": {"copies_by_their_bonds": {"C to 1 Al": 7}, "it_rebuilds_the_face": "It moves atoms of the slab by up to about 0.9 Å."}, "known_errors": ["Against 9 binding energies of H, O and small molecules on Ru, Rh and Ir, derived from measurements, the mean absolute error was 0.33 eV (29% of the mean size) in rev-vdW-DF2, 0.49 (43%) in r²SCAN+rVV10, 0.33 (29%) in optB88-vdW and 0.29 (25%) in RPBE. In rev-vdW-DF2, all of them were too strong. RPBE's error is mostly that of NH₃ and two alkanes, which it binds too weakly or not at all. In rev-vdW-DF2, 7 differences between them of over 0.2 eV (0.61 on average) were 25% off, and 100% had the right sign. So rev-vdW-DF2 missed our pass mark (0.2 eV and 25%, with differences under 50% off and 85% right in sign). Trends between faces are barely tested. No measured case had a halogen, a precursor or a large ligand, or was on Mo or a compound.", "In all 26 whole reactions that were checked against tabulated enthalpies (of metal halides, carbonyls and RuO₄), all four methods put the way from the gaseous precursor to the film too far uphill, by a mean 1.6 to 1.9 eV a molecule (47% to 57% of the mean size). Their spread doesn't show this error, and how it's shared among the steps is unknown.", "That check is of clean faces. Among spectators only two values were checked, water's binding among O on Ru and CO's barrier to burning among O on Rh (with 0.44 of a layer, against the measured 0.5), and the mean absolute error was 0.18 eV (20% of the mean size) in rev-vdW-DF2, 0.33 (37%) in r²SCAN+rVV10, 0.18 (21%) in optB88-vdW and 0.27 (30%) in RPBE. These are too few for a pass.", "A lower arrangement may exist. A fragment that is no step's reactant has seldom had such a start.", "Of 161 random states and tops on covered faces, a search twice as long from another seed found one lower by over 0.1 eV for 29 (18%), by 1.12 eV at most, and only a higher one for 25. It found one for 1 of the 2 that had none.", "In 14 random cases with no spin in the narrower cells, VASP's r²SCAN+rVV10 gave the saddles' heights over their two ends within 0.008 eV of this program's on average (1.0% of their mean size), and 0.04 eV at worst."], "search": "The learned potential PET-MAD relaxed 112 starts, and then 96 changes to the lowest. The starts brought the free molecule down onto the layer or into a hole in it, or took its poses from the clean face, so a lower form may lie behind a barrier. One more had DFT's state on the clean face, held while the spectators settled. Some were set aside, as it broke up (16 starts). Another learned potential relaxed the lowest again. DFT relaxed 5 of the proposed structures.", "reaction": "Cu(hfac)(cod)(g) → Cu(hfac)(cod)*", "its_energy_eV": {"covered": {"rev-vdW-DF2": -3.36, "r²SCAN+rVV10": -3.71, "optB88-vdW": -3.82, "RPBE": -0.28, "range": "3.54 eV, 127% of their mean size (0.46 eV without RPBE)", "signs": "agree"}}, "entrance": "PET-MAD pressed the molecule through the layer onto the slab and lifted it off in several ways, and DFT relaxed only the highest point of the lowest one or two, with the height of its centre held and springs that keep its bonds from stretching far, which can raise it. A point whose layer then moved by over 0.8 Å is passed over, so the easiest way in may be lower. It lay 3.3 Å from the slab, and at -0.58 eV against the free molecule in rev-vdW-DF2. So no clear barrier over the gas was seen, but the potential may hide one further in. The layer moved by up to 0.5 Å in that relaxation, so a point further in may lie higher.", "in_rev-vdW-DF2": {"bonded": "Cu to 2 Al; O to 1 Al (×2); C to 1 Al", "bonds_to_the_slab_Å": {"Cu1–Al(s)": [2.45, 2.64], "O22–Al(s)": [1.79], "C26–Al(s)": [2.19], "O27–Al(s)": [1.79]}, "own_bonds_Å": {"Cu1–C2": 2.23, "Cu1–C4": 2.27, "C2–C4": 1.37, "C4–C6": 1.51, "C6–C9": 1.55, "Cu1–C12": 2.31, "C9–C12": 1.5, "C12–C14": 1.36, "C14–C16": 1.51, "C2–C19": 1.5, "C16–C19": 1.55, "O22–C23": 1.34, "C23–C24": 1.35, "C24–C26": 1.48, "C26–O27": 1.43, "C26–C28": 1.52, "C28–F29": 1.36, "C28–F30": 1.38, "C28–F31": 1.36, "C23–C32": 1.51, "C32–F33": 1.36, "C32–F34": 1.35, "C32–F35": 1.38}, "bader_charge_e": -2.31, "bader_charges_e": {"Cu1": 0.06, "C2": -0.1, "C4": -0.09, "C6": 0.05, "C9": 0.04, "C12": -0.09, "C14": -0.07, "C16": 0.05, "C19": 0.04, "O22": -1.36, "C23": 0.59, "C24": -0.04, "C26": 0.07, "O27": -1.3, "C28": 1.67, "F29": -0.66, "F30": -0.63, "F31": -0.64, "C32": 1.68, "F33": -0.63, "F34": -0.64, "F35": -0.65}, "work_function_eV": {"the_layer_alone": 4.44, "with_it": 4.19}, "to_the_nearest_spectators_Å": ["H13–H(l) 2.27", "F29–H(l) 2.38", "H25–H(l) 2.40"], "structure_Å": "Cu1 0.00 0.00 1.75; C2 -0.75 1.22 3.47; H3 -1.75 1.43 3.08; C4 0.28 1.93 2.92; H5 0.02 2.67 2.15; C6 1.70 1.99 3.44; H7 2.13 2.97 3.16; H8 1.69 1.96 4.54; C9 2.65 0.89 2.89; H10 3.54 0.83 3.54; H11 3.02 1.21 1.90; C12 2.04 -0.47 2.73; H13 2.48 -1.08 1.92; C14 1.14 -1.09 3.55; H15 0.86 -2.11 3.30; C16 0.60 -0.51 4.83; H17 0.40 -1.34 5.52; H18 1.37 0.11 5.31; C19 -0.71 0.28 4.65; H20 -1.54 -0.43 4.54; H21 -0.92 0.85 5.57; O22 -3.00 0.38 1.54; C23 -3.66 -0.51 2.30; C24 -3.42 -1.84 2.42; H25 -4.09 -2.39 3.09; C26 -2.33 -2.64 1.83; O27 -1.18 -1.90 1.43; C28 -1.86 -3.62 2.90; F29 -0.76 -4.32 2.52; F30 -1.50 -3.00 4.07; F31 -2.83 -4.51 3.23; C32 -4.70 0.14 3.18; F33 -4.14 1.10 3.97; F34 -5.34 -0.72 4.00; F35 -5.68 0.78 2.45; Al(s) -0.66 -1.58 -0.26; Al(s) 0.25 1.01 -0.47; Al(s) -3.01 0.62 -0.23; Al(s) -2.94 -3.60 -0.04; H(l) 3.07 -3.23 2.34; H(l) -1.16 -6.64 2.16; H(l) -5.84 -3.96 2.60"}, "notes": ["So that value says nothing of the layer's effect, and isn't given."], "doubts": ["Some of these results are doubtful; see the notes after them."], "notes_on_the_results": {"doubts": ["Cu(hfac)(cod)*, with the layer, moves an atom of the slab by about 0.89 Å, so it doesn't simply lie on the face as that was cut.", "Cu(hfac)(cod)* is 0.20 eV higher in rev-vdW-DF2 in the lowest pose found with no bond past the usual limit.", "In rev-vdW-DF2 1 of 5 starts of Cu(hfac)(cod)* didn't stay as they were. The lowest of those became Cu(cod)* + hfac*, 0.10 eV below the given state, which may be short-lived.", "On PET-MAD 16 of 112 starts of Cu(hfac)(cod)* broke up, so it may split where it reaches the slab, as most of those starts put it in a ready hole in the layer. Its state is only the lowest that stayed whole."]}, "run_times": ["a search for a fragment's layers with the learned potential PET-MAD (210 atoms): 7,570 s on 16 vCPUs (AMD EPYC).", "anneals by molecular dynamics, and relaxations with a learned potential, and not DFT (138 atoms): 51 s on one shared H100.", "relaxations with a learned potential, and not DFT, 2 runs (138 to 173 atoms): 1 to 4 s each on one shared H100.", "rev-vdW-DF2 relaxation of a slab in our DFT code, 10 runs (138 to 173 atoms): 138 to 1,251 s each on 16 vCPUs (AMD EPYC, Intel Xeon).", "rev-vdW-DF2 single point on a slab in our DFT code, with a search for lower electronic states, 7 runs (138 to 173 atoms): 50 to 646 s each on 16 vCPUs (AMD EPYC, Intel Xeon).", "a search for a fragment's poses with the learned potential PET-MAD (145 atoms): 3,083 s on 16 vCPUs (AMD EPYC).", "a search for a fragment's poses among spectators with the learned potential PET-MAD (173 atoms): 4,825 s on 16 vCPUs (Intel Xeon).", "a search for spectators' places around a held fragment with the learned potential PET-MAD (173 atoms): 565 s on 16 vCPUs (AMD EPYC).", "r²SCAN+rVV10 single point on a slab in our DFT code, with a search for lower electronic states, 4 runs (138 to 173 atoms): 244 to 634 s each on 16 vCPUs (AMD EPYC, Intel Xeon).", "optB88-vdW single point on a slab in our DFT code, with a search for lower electronic states, 4 runs (138 to 173 atoms): 90 to 299 s each on 16 vCPUs (AMD EPYC, Intel Xeon).", "RPBE single point on a slab in our DFT code, with a search for lower electronic states, 4 runs (138 to 173 atoms): 76 to 132 s each on 16 vCPUs (AMD EPYC, Intel Xeon).", "rev-vdW-DF2 force constants of an adsorbate by finite differences in our DFT code, 6 runs (173 atoms): 723 to 3,635 s each on 16 vCPUs (AMD EPYC, Intel Xeon).", "rev-vdW-DF2 relaxation with a molecule's height held in our DFT code, with the learned potential PET-MAD choosing the steps, 2 runs (173 atoms): 382 to 451 s each on 16 vCPUs (AMD EPYC)."]}